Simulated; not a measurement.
{"formula": "Rb3Pb4F12", "space_group": "Im-3", "property": "optical response and colour of a metal", "method": {"name": "r²SCAN", "program": "dft", "known_error": "In our tests on 21 metals, its reflectance near 633 nm missed the measured one by 4 percentage points in the median, but by 19 to 28 in copper, TiN and AuAl₂, and in an earlier test by 38 in VN."}, "notes": ["The spectrum is that of independent particles, without local fields or spin–orbit coupling. The free electrons' damping isn't calculated, but taken as 0.1 eV. The transitions between bands are smeared by 0.1 eV, and their lifetimes, which would smooth peaks and dips, are left out.", "A reflectance is a flat surface's at normal incidence, and the colour is that of its mirror reflection in daylight. They and ε are means over polarisations. The film is free-standing and has that mean ε, and the sunlight is AM1.5G. The sphere is far smaller than the wavelength, and a value for a range is a mean over photon energy.", "The lowest plasmon is taken as the first energy at which ε₁ rises through zero with an ε₂ under 2, or under 5 if that zero is sharp. The strongest peak of energy loss can lie far higher."], "caution": "The crystal's structure or ground state is in some doubt; see the notes after the results.", "values": {"unscreened_plasma_energy_of_free_electrons_eV": 1.92, "lowest_plasmon_eV": 1.18, "interband_onset_eV": 4.97, "width_of_clear_window_above_plasmon_eV": 3.78, "reflectance_percent": {"450 nm": 5, "550 nm": 3, "633 nm": 2, "650 nm": 2}, "permittivity_at_633_nm": {"ε1": 1.8, "ε2": 0.06}, "interband_ε2": {"0.5 eV": 0.18, "0.75 eV": 0.14, "1 eV": 0.08, "1.25 eV": 0.05, "1.5 eV": 0.03, "2 eV": 0.01, "3 eV": 0.15, "5 eV": 1.3}, "colour_CIELAB": {"L*": 21, "a*": -2, "b*": -10, "C*": 10}, "sunlight_absorbed_by_an_opaque_piece_percent": 82, "daylight_through_a_10_nm_film_percent": 99, "absorption_of_a_small_sphere_in_water_um2_per_um3": {"400 to 700 nm": 0.44, "700 to 1350 nm": 2.9}, "mean_interband_ε2_from_800_to_2500_nm": 0.09}, "structure": {"cell": {"a": 9.345}, "sites": [["Rb", "6b", 0, 0.5, 0.5], ["Pb", "8c", 0.25, 0.25, 0.25], ["F", "24g", 0, 0.2315, 0.294]], "relaxed_in": "r²SCAN", "starting_structure": "a calculated one from the Alexandria database"}, "ground_state": {"method": "r²SCAN", "program": "dft", "energy_above_hull_meV_per_atom": 61, "magnetic_order": "none"}, "notes_on_the_results": {"notes": ["With the transitions between bands, the lowest plasmon lies at 1.18 eV, where the mean ε₁ rises through zero and ε₂, with the free electrons' part, is 0.28.", "Up to 8 eV, the mean ε₂ of the transitions between bands has local peaks of 0.73 at 3.9 eV, 2.6 at 5.4 eV and 2.8 at 6.0 eV. It first reaches 1 at 4.97 eV. It stays under 1 from the plasmon up to 4.97 eV, which is a clear window of 3.78 eV.", "Between 0.5 and 5 eV, a small sphere of it in water absorbs with its most prominent peak at 0.78 eV, where its cross-section for each volume is 90 μm² per μm³ and ε is −3.4 + 0.90i. The sphere's plasmon needs ε₁ near −3.5 and a small ε₂.", "The remaining notes are on the crystal's structure and ground state.", "In our runs, under 1% of the halogen-rich crystals that began from a measured structure were metals without moments. So the real crystal may distort, split its valences or take moments, and have a gap, though HSE06 seldom opened one in such a metal's own structure."]}, "run_times": {"this_property": ["r²SCAN single point with independent-particle optics (19 atoms, 6×6×6 k-mesh, 200 bands, k·p interpolation between the k-points): 3.2 min on 4 vCPUs (Intel Xeon)."]}}